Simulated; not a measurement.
{"formula": "BaSb2", "space_group": "P2_1/m", "property": "shifts of the vibrations at Γ with pressure", "method": {"name": "harmonic modes at Γ, from force constants by displacements in r²SCAN+rVV10, in cells with 2% less and more volume, with the shape and atoms relaxed", "program": "The DFT code, with our own scripts for the modes and their slopes", "known_error": "In our only test on a metal, Sb, the slope was nearly twice the measured one, while in 14 insulators without moments, half of 62 measured slopes, all under 10 cm⁻¹ per GPa, were met within 0.4."}, "notes": ["A Grüneisen parameter is −d ln ν/d ln V, and a slope is that times the frequency over the bulk modulus, both at zero pressure and 0 K.", "Under 50 cm⁻¹ neither a Grüneisen parameter nor a slope counts as a value, since a small error in the forces can change them much.", "In our tests, two codes' Grüneisen parameters differed by up to 0.15 for lines above 170 cm⁻¹, and mostly by up to 0.4 for those from 90 to 150, and none under 90 was compared. For a line near 90 cm⁻¹ that pressure softens fast, they were −5.9 and −4.4.", "In our tests on 20 non-magnetic metals in r²SCAN, 1.5 times the k-points along each axis changed the highest line's Grüneisen parameter by 3% or less in 18, and by 10 and 14% in the other two.", "The cell's angles change too, so the axes' changes needn't add up to the volume's.", "The k-points can move a metal's low modes far: in our tests a denser mesh raised one by half in one metal, and made a large imaginary one real in another.", "Wavevectors q are in the reciprocal axes of the conventional cell.", "The values leave out spin–orbit coupling."], "caution": "Some of these results are doubtful; see the notes after them.", "values": {"highest_mode_slope_cm-1_per_GPa": 2.3, "highest_mode_gruneisen_parameter": 0.5, "least_gruneisen_parameter_of_modes_from_50_cm-1": 0.3, "modes": [{"frequency_cm-1": 45, "symmetry": "Ag", "allowed_in": "Raman", "gruneisen_parameter": null, "slope_cm-1_per_GPa": null, "kinetic_energy_and_motion": "Ba 50%, Sb 50%"}, {"frequency_cm-1": 47, "symmetry": "Bu", "allowed_in": "infrared", "gruneisen_parameter": null, "slope_cm-1_per_GPa": null, "kinetic_energy_and_motion": "Sb 86%"}, {"frequency_cm-1": 49, "symmetry": "Au", "allowed_in": "infrared", "gruneisen_parameter": null, "slope_cm-1_per_GPa": null, "kinetic_energy_and_motion": "Sb 89%"}, {"frequency_cm-1": 64, "symmetry": "Bu", "allowed_in": "infrared", "gruneisen_parameter": 2.0, "slope_cm-1_per_GPa": 4.1, "kinetic_energy_and_motion": "Sb 93%"}, {"frequency_cm-1": 71, "symmetry": "Bg", "allowed_in": "Raman", "gruneisen_parameter": 1.6, "slope_cm-1_per_GPa": 3.4, "kinetic_energy_and_motion": "Ba 94%"}, {"frequency_cm-1": 90, "symmetry": "Ag", "allowed_in": "Raman", "gruneisen_parameter": 1.0, "slope_cm-1_per_GPa": 2.8, "kinetic_energy_and_motion": "Ba 58%, Sb 42%"}, {"frequency_cm-1": 95, "symmetry": "Au", "allowed_in": "infrared", "gruneisen_parameter": 2.0, "slope_cm-1_per_GPa": 5.9, "kinetic_energy_and_motion": "Ba 53%, Sb 47%"}, {"frequency_cm-1": 98, "symmetry": "Ag", "allowed_in": "Raman", "gruneisen_parameter": 1.1, "slope_cm-1_per_GPa": 3.2, "kinetic_energy_and_motion": "Sb 59%, Ba 41%"}, {"frequency_cm-1": 103, "symmetry": "Bu", "allowed_in": "infrared", "gruneisen_parameter": 1.4, "slope_cm-1_per_GPa": 4.6, "kinetic_energy_and_motion": "Sb 51%, Ba 49%"}, {"frequency_cm-1": 120, "symmetry": "Bu", "allowed_in": "infrared", "gruneisen_parameter": 2.0, "slope_cm-1_per_GPa": 7.3, "kinetic_energy_and_motion": "Ba 58%, Sb 42%"}, {"frequency_cm-1": 124, "symmetry": "Ag", "allowed_in": "Raman", "gruneisen_parameter": 1.5, "slope_cm-1_per_GPa": 5.8, "kinetic_energy_and_motion": "Sb 52%, Ba 48%"}, {"frequency_cm-1": 139, "symmetry": "Bg", "allowed_in": "Raman", "gruneisen_parameter": 0.3, "slope_cm-1_per_GPa": 1.3, "kinetic_energy_and_motion": "Sb 98%; stretches Sb–Sb"}, {"frequency_cm-1": 145, "symmetry": "Bg", "allowed_in": "Raman", "gruneisen_parameter": 0.7, "slope_cm-1_per_GPa": 2.9, "kinetic_energy_and_motion": "Sb 96%; stretches Sb–Sb"}, {"frequency_cm-1": 149, "symmetry": "Ag", "allowed_in": "Raman", "gruneisen_parameter": 0.4, "slope_cm-1_per_GPa": 1.9, "kinetic_energy_and_motion": "Sb 100%; stretches Sb–Sb"}, {"frequency_cm-1": 166, "symmetry": "Ag", "allowed_in": "Raman", "gruneisen_parameter": 0.5, "slope_cm-1_per_GPa": 2.3, "kinetic_energy_and_motion": "Sb 97%; stretches Sb–Sb"}], "bulk_modulus_GPa": 32, "percent_change_of_axes_for_1_percent_of_volume": {"a": 0.21, "b": 0.17, "c": 0.57}}, "structure": {"cell": {"a": 5.194, "b": 4.388, "c": 9.469, "beta": 101.13}, "sites": [["Ba", "2e", 0.0859, 0.25, 0.2152], ["Sb", "2e", 0.4536, 0.25, 0.8965], ["Sb", "2e", 0.6704, 0.25, 0.4782]], "relaxed_in": "r²SCAN+rVV10", "starting_structure": "a calculated one from the Materials Project"}, "ground_state": {"method": "r²SCAN+rVV10", "program": "dft", "energy_above_hull_meV_per_atom": 0, "magnetic_order": "none"}, "notes_on_the_results": {"notes": ["If it's really a metal, free electrons largely hide the infrared lines.", "Its harmonic spectrum, by frozen waves, leaves it unsettled whether any mode is imaginary. The lowest came out at 2i cm⁻¹ at q = (1/3, 0, 1/3).", "The remaining notes are on the crystal's structure and ground state.", "The ground state's bands, in r²SCAN+rVV10, touch or overlap only slightly, and that functional can close a real gap."]}, "run_times": {"this_property": ["r²SCAN+rVV10 relaxation in a fixed cell, 9 runs (6 atoms, 432 k-points): from 10 s (1 step) to 27 s (5 steps) on 16 vCPUs (AMD EPYC), summing to 2.8 min.", "r²SCAN+rVV10 finite-difference Γ-point phonons with their ground state, 3 runs (6 atoms, 432 k-points): 3.8 to 4.3 min each on 16 vCPUs (AMD EPYC), summing to 12 min.", "Together these used 4.0 vCPU-hours."]}}